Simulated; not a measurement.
{"formula": "Cs4KF5", "space_group": "I4/m", "property": "spin–orbit splittings at the band edges", "method": {"name": "r²SCAN with spin–orbit coupling", "program": "dft", "known_error": "In our tests on 11 semiconductors with no atom heavier than tellurium, r²SCAN's split-off energies were typically 5% under the measured ones (in Carrier and Wei, arXiv:cond-mat/0403409), while its gaps are usually too narrow, and its spin splittings have had only one test against measurement (Sakano et al., arXiv:1205.3005)."}, "notes": ["The bands, and so the gap, were made self-consistent with spin–orbit coupling, with no atom moved.", "The crystal has an inversion, which with time reversal keeps every level twofold, so no band's spins are split.", "Coordinates of k are in the reciprocal axes of the conventional cell.", "The remaining notes are on the crystal's structure and ground state.", "The gap of a halide in r²SCAN is typically 25 to 35% too narrow, by our tests."], "structure": {"cell": {"a": 9.293, "c": 5.904}, "sites": [["Cs", "8h", 0.2015, 0.4024, 0], ["K", "2a", 0, 0, 0], ["F", "2b", 0, 0, 0.5], ["F", "8h", 0.0926, 0.7237, 0]], "relaxed_in": "r²SCAN", "starting_structure": "a calculated one from the Alexandria database"}, "values": {"r²SCAN_gap_without_the_coupling_eV": 6.19, "r²SCAN_gap_with_the_coupling_eV": 6.16, "valence_top_at": "zone-boundary point k = (1, 0, 0)", "conduction_bottom_at": "Γ", "valence_spin_splitting_meV": 0, "valence_spin_splitting_coefficient_α_eV_Å": 0, "conduction_spin_splitting_meV": 0, "conduction_spin_splitting_coefficient_α_eV_Å": 0}, "ground_state": {"method": "r²SCAN", "program": "dft", "energy_above_hull_meV_per_atom": 17, "magnetic_order": "none"}, "notes_on_the_results": {"notes": ["Without the coupling, neither edge is a threefold level that lies clear of the other bands, so no split-off energy is given."]}, "run_times": {"this_property": ["r²SCAN+SOC single point with band energies (10 atoms, 32 k-points, with a search for the band edges over many further k-points): 10 s on 16 vCPUs (Intel Xeon)."]}}